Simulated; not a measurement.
{"material": "amorphous SnO₂ on GaN", "family": "amorphous insulators on GaN and silicon carbide", "design": {"channel": "GaN", "host": "Sn", "guest": null, "share": 0.5, "nitrogen": 0}, "what": "one cell of amorphous SnO₂", "formula": "Sn37O74", "method": "Quenched from the melt with the learned potential PET-MAD, which also gave the vibrations, and relaxed with its cell in r²SCAN (our DFT code). The gap with vibrations is from one snapshot, so its difference from the gap at rest is noisy. A gap is at Γ. It passes over one filled level for every 20 anions, and up to as many empty ones that are spread over fewer than ten atoms. The optical permittivity is from r²SCAN in VASP.", "check_against_measurements": {"summary": "Barriers for holes were compared with 18 photoemission values from three groups, mostly of simple oxides on GaN. A change of insulator within one group's values was 0.63 eV off, against 1.03 eV for predicting no change, but among the metal oxides alone it was hardly better than predicting no change. Barriers for electrons failed the same check (1.6 eV off, no better than no change), and oxynitrides, the interface's own dipole and the other properties are unchecked.", "properties": {"barrier for holes": {"bar": "missed, with an error in a change of 0.63 eV, where 0.5 was allowed and predicting no change gives 1.03", "least_change_taken_as_resolved": "0.65 eV"}}, "failed": {"barrier for electrons": "an error in a change of 1.63 eV, against a bar of 0.50 and 1.60 for predicting no change"}}, "known_limit": "Against 12 measured cases on GaN and SiC, ten of this method's conduction edges were within about 0.8 eV, as often high as low. MgO's was about 3 eV too low, and that of an oxide of Al and Ti 1.5 eV too high. So a change in the barrier for electrons between insulators was no better than predicting none.", "caveats": ["By our own rule, a cell is partly crystallised if its cations' strongest Bragg peak is over half a perfect crystal's. Glassy ones have 0.15 to 0.4 of it, and some lie between.", "The hybrid's gaps of these glasses can miss those of real films by about 2 eV either way. Silica's is 9.9 eV against a measured 8.9 (Afanas'ev and Stesmans, 2000), and MgO's barriers on GaN are 2.3 eV for holes and 0.1 for electrons, against a measured 1.2 and 2.8 (Supardan and colleagues, 2019)."], "quench_ps": 14.4, "partly_crystallised": false, "density_g_cm3": 6.275, "optical_permittivity_zz": 4.124, "gap_ev": {"r2scan": 1.466, "hse06": 2.507, "dielectric_dependent_pbe0": 3.167, "dielectric_dependent_pbe0_with_vibrations": 2.845}, "cations": {"Sn": {"anions_around": 5.703, "median_bond_angstrom": 2.063}}, "largest_force_left_ev_angstrom": 0.034, "structure_from_learned_potential": {"lattice_angstrom": [[11.398, 0.0, 0.0], [0.0, 11.398, 0.0], [0.0, 0.0, 11.398]], "sites_fractional": [["Sn", 0.6521, 0.688, 0.7731], ["O", 0.133, 0.0647, 0.5378], ["O", 0.3624, 0.0003, 0.6932], ["Sn", 0.0348, 0.6906, 0.4462], ["Sn", 0.3798, 0.7778, 0.8218], ["Sn", 0.4108, 0.4643, 0.8123], ["O", 0.2886, 0.3253, 0.8443], ["Sn", 0.4806, 0.46, 0.0951], ["Sn", 0.6594, 0.0567, 0.392], ["O", 0.2157, 0.6701, 0.3926], ["Sn", 0.8982, 0.433, 0.4034], ["O", 0.9312, 0.3942, 0.8062], ["O", 0.48, 0.1372, 0.8387], ["Sn", 0.2124, 0.2675, 0.0414], ["Sn", 0.9577, 0.1919, 0.2513], ["Sn", 0.4389, 0.2531, 0.4744], ["O", 0.491, 0.6303, 0.8201], ["O", 0.2879, 0.1759, 0.3847], ["Sn", 0.537, 0.9709, 0.6396], ["O", 0.0881, 0.8387, 0.5406], ["O", 0.5271, 0.3732, 0.7131], ["O", 0.1231, 0.5889, 0.568], ["O", 0.7642, 0.6886, 0.9148], ["Sn", 0.8877, 0.5583, 0.8654], ["O", 0.1788, 0.6665, 0.1346], ["O", 0.5569, 0.1193, 0.5354], ["Sn", 0.2923, 0.555, 0.5061], ["O", 0.1755, 0.9295, 0.7931], ["O", 0.4413, 0.6432, 0.4585], ["O", 0.6712, 0.0291, 0.7337], ["O", 0.3737, 0.0599, 0.1784], ["O", 0.8146, 0.0864, 0.4885], ["O", 0.2276, 0.7061, 0.8853], ["O", 0.0066, 0.5985, 0.0032], ["Sn", 0.7137, 0.7321, 0.0787], ["Sn", 0.4981, 0.1927, 0.1676], ["O", 0.3136, 0.5375, 0.6839], ["O", 0.8842, 0.6041, 0.4888], ["O", 0.6422, 0.7067, 0.3557], ["O", 0.2998, 0.3881, 0.4541], ["Sn", 0.0034, 0.6334, 0.1761], ["O", 0.6495, 0.5818, 0.5496], ["O", 0.7247, 0.1923, 0.9545], ["O", 0.3273, 0.2245, 0.6101], ["Sn", 0.224, 0.7824, 0.2588], ["Sn", 0.6822, 0.4208, 0.6223], ["O", 0.563, 0.8007, 0.0365], ["O", 0.1907, 0.9229, 0.1489], ["O", 0.1681, 0.4244, 0.0962], ["O", 0.9769, 0.669, 0.7627], ["Sn", 0.0332, 0.0314, 0.7912], ["O", 0.0241, 0.9848, 0.9591], ["O", 0.906, 0.1554, 0.8017], ["Sn", 0.8868, 0.2727, 0.9377], ["O", 0.5396, 0.1889, 0.3342], ["O", 0.6093, 0.3328, 0.1435], ["Sn", 0.7577, 0.0562, 0.086], ["O", 0.3608, 0.8851, 0.9684], ["O", 0.8288, 0.6297, 0.1676], ["O", 0.5557, 0.3844, 0.4853], ["O", 0.7287, 0.4784, 0.33], ["O", 0.0652, 0.2731, 0.9411], ["O", 0.0908, 0.3563, 0.6085], ["Sn", 0.3193, 0.1535, 0.7788], ["O", 0.0195, 0.5382, 0.3242], ["O", 0.4543, 0.498, 0.262], ["O", 0.7214, 0.2701, 0.7178], ["O", 0.8232, 0.4289, 0.9986], ["O", 0.773, 0.1054, 0.2595], ["Sn", 0.7489, 0.4491, 0.1574], ["Sn", 0.2139, 0.0578, 0.2727], ["Sn", 0.1714, 0.2481, 0.5031], ["Sn", 0.9769, 0.9747, 0.4835], ["O", 0.9295, 0.9916, 0.6559], ["O", 0.5317, 0.8336, 0.7547], ["Sn", 0.1461, 0.6516, 0.7302], ["Sn", 0.1031, 0.341, 0.7779], ["O", 0.0261, 0.0429, 0.3237], ["Sn", 0.194, 0.9505, 0.9743], ["O", 0.8819, 0.3528, 0.2349], ["Sn", 0.189, 0.5616, 0.9943], ["O", 0.0413, 0.7711, 0.2816], ["O", 0.2797, 0.7658, 0.669], ["O", 0.9031, 0.1595, 0.0821], ["Sn", 0.2478, 0.9194, 0.5704], ["O", 0.1322, 0.183, 0.1775], ["O", 0.4011, 0.7918, 0.2357], ["Sn", 0.7973, 0.1185, 0.6633], ["O", 0.1438, 0.1654, 0.7473], ["O", 0.8856, 0.8292, 0.4401], ["O", 0.7333, 0.5264, 0.7627], ["O", 0.6269, 0.5676, 0.0975], ["O", 0.5787, 0.0625, 0.0789], ["O", 0.2407, 0.9188, 0.3764], ["O", 0.1427, 0.5032, 0.833], ["Sn", 0.5702, 0.5359, 0.3871], ["O", 0.7519, 0.7752, 0.6678], ["O", 0.4182, 0.8954, 0.5158], ["O", 0.5669, 0.9416, 0.283], ["Sn", 0.7541, 0.7296, 0.5023], ["Sn", 0.5988, 0.2564, 0.8438], ["Sn", 0.5003, 0.8099, 0.3885], ["O", 0.3634, 0.5317, 0.9807], ["O", 0.3782, 0.3015, 0.1067], ["O", 0.8186, 0.3555, 0.5341], ["O", 0.7944, 0.8889, 0.0949], ["O", 0.6391, 0.8981, 0.4957], ["O", 0.0217, 0.2804, 0.3965], ["O", 0.2615, 0.1162, 0.9562], ["O", 0.5296, 0.3926, 0.9323], ["Sn", 0.4703, 0.9173, 0.1212]]}, "structure_after_r2scan": {"lattice_angstrom": [[11.353, -0.064, -0.154], [-0.064, 11.269, 0.006], [-0.154, 0.006, 11.537]], "sites_fractional": [["Sn", 0.6513, 0.6921, 0.7752], ["O", 0.1343, 0.0668, 0.5358], ["O", 0.3609, 0.0008, 0.6863], ["Sn", 0.0343, 0.6916, 0.4433], ["Sn", 0.3785, 0.7837, 0.8239], ["Sn", 0.4105, 0.4641, 0.8122], ["O", 0.2885, 0.3243, 0.84], ["Sn", 0.4828, 0.4585, 0.0916], ["Sn", 0.6598, 0.0594, 0.392], ["O", 0.2163, 0.6748, 0.3969], ["Sn", 0.8951, 0.4312, 0.4056], ["O", 0.9295, 0.3939, 0.8065], ["O", 0.4794, 0.1331, 0.8341], ["Sn", 0.2108, 0.2669, 0.0434], ["Sn", 0.9573, 0.1917, 0.2519], ["Sn", 0.4372, 0.2507, 0.4756], ["O", 0.4901, 0.6331, 0.8213], ["O", 0.288, 0.1774, 0.3863], ["Sn", 0.5366, 0.9703, 0.6378], ["O", 0.0876, 0.8402, 0.538], ["O", 0.5266, 0.3764, 0.7129], ["O", 0.1216, 0.5905, 0.5673], ["O", 0.7657, 0.6927, 0.9155], ["Sn", 0.888, 0.5592, 0.8661], ["O", 0.1831, 0.6617, 0.1387], ["O", 0.5552, 0.1185, 0.5336], ["Sn", 0.292, 0.5581, 0.5096], ["O", 0.1808, 0.9316, 0.801], ["O", 0.4423, 0.6393, 0.455], ["O", 0.6728, 0.03, 0.7311], ["O", 0.3729, 0.0595, 0.1819], ["O", 0.8144, 0.0925, 0.4886], ["O", 0.2283, 0.7079, 0.8857], ["O", 0.0085, 0.6008, 0.0029], ["Sn", 0.7163, 0.7316, 0.0777], ["Sn", 0.4981, 0.1927, 0.17], ["O", 0.3118, 0.5384, 0.6844], ["O", 0.8845, 0.6053, 0.4872], ["O", 0.6432, 0.7059, 0.3555], ["O", 0.2962, 0.3913, 0.4556], ["Sn", 0.0085, 0.6234, 0.1762], ["O", 0.6521, 0.581, 0.5466], ["O", 0.7241, 0.1899, 0.9517], ["O", 0.3277, 0.2258, 0.6107], ["Sn", 0.2228, 0.7824, 0.2602], ["Sn", 0.6817, 0.4218, 0.6237], ["O", 0.5614, 0.7974, 0.0438], ["O", 0.188, 0.9228, 0.1501], ["O", 0.1669, 0.4259, 0.094], ["O", 0.9774, 0.6702, 0.7638], ["Sn", 0.0322, 0.0264, 0.7923], ["O", 0.022, 0.9793, 0.9572], ["O", 0.9058, 0.1525, 0.8025], ["Sn", 0.887, 0.271, 0.9365], ["O", 0.5408, 0.1923, 0.3353], ["O", 0.6122, 0.3294, 0.1402], ["Sn", 0.7556, 0.0586, 0.0869], ["O", 0.3618, 0.8867, 0.973], ["O", 0.8332, 0.6267, 0.1652], ["O", 0.5544, 0.383, 0.4866], ["O", 0.7288, 0.4756, 0.327], ["O", 0.0653, 0.2705, 0.9396], ["O", 0.0894, 0.3551, 0.6106], ["Sn", 0.316, 0.151, 0.7779], ["O", 0.0195, 0.535, 0.3276], ["O", 0.4588, 0.4943, 0.2568], ["O", 0.7208, 0.2707, 0.7179], ["O", 0.8255, 0.4274, 0.9988], ["O", 0.7733, 0.1061, 0.2595], ["Sn", 0.7513, 0.4477, 0.1554], ["Sn", 0.2139, 0.0596, 0.2723], ["Sn", 0.172, 0.2514, 0.5048], ["Sn", 0.9766, 0.9789, 0.483], ["O", 0.93, 0.9912, 0.6531], ["O", 0.532, 0.8393, 0.7603], ["Sn", 0.1455, 0.6506, 0.7293], ["Sn", 0.1012, 0.3392, 0.7782], ["O", 0.0258, 0.0423, 0.3232], ["Sn", 0.1935, 0.9502, 0.9782], ["O", 0.8839, 0.3535, 0.2351], ["Sn", 0.1909, 0.5644, 0.9933], ["O", 0.0401, 0.7672, 0.2784], ["O", 0.2777, 0.7683, 0.6707], ["O", 0.9037, 0.1599, 0.0831], ["Sn", 0.2495, 0.9186, 0.5632], ["O", 0.1315, 0.1861, 0.1796], ["O", 0.3993, 0.7916, 0.2381], ["Sn", 0.7982, 0.1202, 0.6619], ["O", 0.1402, 0.1625, 0.7466], ["O", 0.8831, 0.833, 0.4374], ["O", 0.7323, 0.5294, 0.7632], ["O", 0.6297, 0.5659, 0.0931], ["O", 0.5764, 0.0632, 0.0808], ["O", 0.2418, 0.9207, 0.3758], ["O", 0.143, 0.503, 0.8334], ["Sn", 0.5716, 0.5328, 0.3852], ["O", 0.7489, 0.7771, 0.6677], ["O", 0.4192, 0.8872, 0.516], ["O", 0.5676, 0.9421, 0.2848], ["Sn", 0.7553, 0.7311, 0.5041], ["Sn", 0.598, 0.2557, 0.8407], ["Sn", 0.5023, 0.808, 0.3887], ["O", 0.3641, 0.5308, 0.9793], ["O", 0.3783, 0.3012, 0.1058], ["O", 0.8158, 0.3559, 0.5355], ["O", 0.7946, 0.8912, 0.0926], ["O", 0.6405, 0.8992, 0.4959], ["O", 0.0195, 0.2795, 0.3995], ["O", 0.2613, 0.1172, 0.9582], ["O", 0.5291, 0.3892, 0.9313], ["Sn", 0.4701, 0.9159, 0.1245]]}, "run_times": ["r²SCAN and HSE06 on the channel's crystal in our DFT code (4 atoms): 11 s on 16 vCPUs (Intel Xeon).", "melt, quench and vibrations of the glass with PET-MAD, 6 runs (111 atoms): 838 to 2,584 s each on 4 vCPUs (AMD EPYC, Intel Xeon).", "r²SCAN relaxation of the glass in our DFT code, 6 runs (111 atoms): 96 to 337 s each on 16 vCPUs (AMD EPYC).", "levels of the glass in our DFT code, once with HSE06 and twice with dielectric-dependent PBE0, 6 runs (111 atoms): 281 to 1,157 s each on 16 vCPUs (AMD EPYC, Intel Xeon).", "melt and quench of the insulator on the channel with PET-MAD, 10 runs (291 atoms): 908 to 3,306 s each on 16 vCPUs (AMD EPYC, Intel Xeon).", "r²SCAN relaxation of the stack in our DFT code, 10 runs (381 atoms): 415 to 918 s each on 16 vCPUs (AMD EPYC, Intel Xeon)."]}